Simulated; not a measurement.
{"formula": "SrVMoO6", "space_group": "P1", "property": "electronic permittivity and Born charges", "method": {"name": "HSE06 perturbation theory, with the ions held, on the structure from r²SCAN+U (U = 1 eV on V and 2.7 eV on Mo), in its magnetic order", "program": "dft", "known_error": "In our tests of HSE06 on 15 magnetic insulators, beside four in which it gave no value or didn't finish, the electronic permittivity was typically 6% from the measured one, and no crystal's mean error was much over 10%, except in two compounds of Eu, whose values were 20 and 51% too high."}, "notes": ["The indices and the reflectance, at normal incidence, hold well below the gap and above the vibrations, and the polarisability is by Clausius and Mossotti's relation. A single permittivity is a mean over directions, and the single index and the reflectance follow from the mean electronic permittivity. The principal indices are listed lowest first, and the birefringence is their spread.", "Tensors have x along a and y in the plane of a and b, and a Born tensor is that of the atom at its site's listed position, with a row for each direction of the field. An element's sites are numbered in the structure's order.", "The structure's stability wasn't tested in HSE06.", "The remaining notes are on the crystal's structure and ground state.", "r²SCAN+U can choose the wrong magnetic order, or give one to a crystal that really has none.", "A U can give moments to a compound with one d electron that really has none, as it does the metal SrVO₃, and VO₂, whose ions really pair."], "caution": "Some of these results are doubtful; see the notes after them.", "values": {"electronic_permittivity": 4.14, "refractive_index": 2.03, "principal_refractive_indices": [1.75, 2.155, 2.169], "birefringence": 0.419, "reflectance_below_the_gap": 0.116, "electronic_polarisability_Å3_per_formula_unit": 14.9, "electronic_permittivity_tensor": [[4.68, -0.03, 0.16], [-0.03, 4.65, 0.06], [0.16, 0.06, 3.08]], "born_charges_e": [{"site": "Sr", "mean": 2.81, "tensor": [[2.59, -0.19, 0.15], [0.23, 2.48, 0.05], [0, 0.02, 3.37]]}, {"site": "V", "mean": 4.41, "tensor": [[6.04, 0.18, 0.38], [0.06, 5.48, 0.02], [0.38, -0.03, 1.71]]}, {"site": "Mo", "mean": 6.28, "tensor": [[7.24, 0.05, 0.45], [-0.61, 7.97, 0.12], [0.3, 0.26, 3.65]]}, {"site": "O1", "mean": -2.16, "tensor": [[-3.52, -0.67, -0.82], [-0.67, -1.56, 0.25], [-0.67, 0.27, -1.42]]}, {"site": "O2", "mean": -2.26, "tensor": [[-3.56, -0.99, -0.58], [-1.01, -1.91, 0.24], [-0.41, 0.35, -1.32]]}, {"site": "O3", "mean": -2.14, "tensor": [[-1.3, -0.33, 0.52], [-0.44, -3.72, 0.25], [0.55, 0.35, -1.4]]}, {"site": "O4", "mean": -2.26, "tensor": [[-3.07, 1.05, -0.71], [1.17, -2.07, -0.2], [-0.7, -0.22, -1.64]]}, {"site": "O5", "mean": -2.24, "tensor": [[-2.69, 1.19, -0.08], [1.33, -2.61, -0.64], [-0.03, -0.67, -1.42]]}, {"site": "O6", "mean": -2.43, "tensor": [[-1.72, -0.29, 0.68], [-0.06, -4.05, -0.09], [0.58, -0.33, -1.52]]}]}, "structure": {"cell": {"a": 5.067, "b": 5.121, "c": 5.338, "alpha": 90.75, "beta": 91.43, "gamma": 118.07}, "sites": [["Sr", "1a", 0, 0, 0], ["V", "1a", 0.3291, 0.6701, 0.4457], ["Mo", "1a", 0.6563, 0.317, 0.5235], ["O", "1a", 0.0035, 0.3673, 0.678], ["O", "1a", 0.0034, 0.6081, 0.284], ["O", "1a", 0.3802, 0.0017, 0.6888], ["O", "1a", 0.4078, 0.3837, 0.2757], ["O", "1a", 0.6221, 0.6167, 0.6872], ["O", "1a", 0.6173, -0.0036, 0.2845]], "relaxed_in": "r²SCAN+U (U = 1 eV on V and 2.7 eV on Mo)", "starting_structure": "a calculated one from the Alexandria database"}, "ground_state": {"method": "r²SCAN+U", "program": "dft", "energy_above_hull_meV_per_atom": 94, "magnetic_order": "ferromagnetic", "kind_of_order_is_decided_in_this_method": false}, "notes_on_the_results": {"notes": ["Where the gap without exact exchange is narrow or closed, as it is here, HSE06's electronic permittivity can be far off.", "The remaining notes are on the crystal's structure and ground state.", "The magnetic order is undecided, since the lowest states are too close to rank with confidence."]}, "run_times": {"this_property": ["HSE06 single point (9 atoms, 80 k-points, spin-polarised): 3.1 min on 16 vCPUs (Intel Xeon).", "HSE06 DFPT permittivity and Born charges with their ground state (9 atoms, 80 k-points, further k-points of its own for the field's response, spin-polarised): 6.6 min on 32 vCPUs (Intel Xeon).", "Together these used 4.4 vCPU-hours."]}}